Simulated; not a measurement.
{"formula": "Co2ZnGe", "space_group": "Fm-3m", "property": "altermagnetism and spin splitting", "method": {"name": "r²SCAN", "program": "dft", "known_error": "Its classing of a given order agreed with a second analysis for all 137 antiferromagnets in our tests, so it is as sure as the calculated order and structure."}, "notes": ["The remaining notes are on the crystal's structure and ground state.", "r²SCAN puts the magnetic metals Cr, Fe and Co too low in energy beside many of their compounds, so one that has been made can seem unstable, most of all where that element is among its competing phases.", "r²SCAN can give a metal moments that are too large, or that the real one lacks, and can choose the wrong order."], "caution": "The crystal's structure or ground state is in some doubt; see the notes after the results.", "structure": {"cell": {"a": 5.691}, "sites": [["Co", "8c", 0.25, 0.25, 0.25], ["Zn", "4a", 0, 0, 0], ["Ge", "4b", 0.5, 0.5, 0.5]], "relaxed_in": "r²SCAN", "starting_structure": "a calculated one from the Materials Project"}, "values": {"is_altermagnet": false, "largest_spin_moment_within_a_sphere_μB": 0.76}, "ground_state": {"method": "r²SCAN", "program": "dft", "energy_above_hull_meV_per_atom": 50, "magnetic_order": "antiferromagnetic"}, "notes_on_the_results": {"notes": ["In the calculated order, spins are opposed in 1/3 of the Co–Co pairs at 2.85 Å and in 2/3 at 4.02 Å. The real crystal's pattern can be another.", "It isn't an altermagnet, since a translation takes one spin's atoms to the other's, which makes the two spins' bands the same at every k-point. None of the orders that were searched is one.", "The remaining notes are on the crystal's structure and ground state.", "In its magnetic order, a distortion strains the crystal by up to 2.1%, which is averaged out in the structure that is given."]}}